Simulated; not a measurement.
{"formula": "InGaWO6", "space_group": "P-31c", "property": "lattice thermal conductivity", "of": {"temperature_K": 300}, "method": {"name": "the phonons' Boltzmann equation with three-phonon, four-phonon and isotope scattering, and wave-like tunnelling between branches, on forces from r²SCAN", "program": "The DFT code, phono3py 4.13 and FourPhonon 1.3, with our own scripts for the force constants", "known_error": "In our test of r²SCAN near 300 K on 44 crystals that are bonded in three dimensions, it lay typically 13% above single crystals' measured values and 50% above polycrystals', and one in ten was off by a factor of 2."}, "notes": ["The crystal is taken as perfectly ordered, and any mixing of its elements on one kind of site, as in a solid solution, would usually lower the conductivity, and greatly if their masses differ widely.", "The conductivity is a mean over directions, for the perfect lattice as it is at 0 K, whether or not that survives to this temperature.", "The force constants were fitted to the forces in 78 randomly displaced supercells, with Born charges found by perturbation theory with r²SCAN.", "The strongest bonds set the cubic forces' share, which says little of a loosely held atom.", "The carriers' medians are weighted by the heat that each mode carries, and that of the free path needn't be the product of the other two. These medians follow whichever modes still carry the heat, so more scattering can raise them.", "Branches are counted from the lowest at each wavevector.", "The phonons' mesh has 405 wavevectors, and a listed mode's share of the heat is that of all its equivalent wavevectors together. The modes nearest Γ also stand for the longer waves that the mesh misses, so their shares, and those of the lowest frequencies, depend on the mesh.", "Tunnelling between branches is in the conductivity, and is left out of the shares of the heat and of the medians.", "Wavevectors q are in the reciprocal axes of the conventional cell.", "The values leave out spin–orbit coupling.", "The remaining notes are on the crystal's structure and ground state.", "In a wide-gap oxide of Ti, V, Nb, Ta, Mo or W, the gap in r²SCAN is typically 0 to 15% below the measured edge of absorption, by our tests."], "structure": {"cell": {"a": 5.064, "c": 9.211}, "sites": [["In", "2b", 0, 0, 0], ["Ga", "2c", "1/3", "2/3", 0.25], ["W", "2d", "2/3", "1/3", 0.25], ["O", "12i", 0.0084, 0.3593, 0.6356]], "relaxed_in": "r²SCAN", "starting_structure": "a calculated one from the Alexandria database"}, "values": {"conductivity_W_per_m_K": 6.5, "conductivity_by_axis_W_per_m_K": {"a": 6.7, "b": 6.7, "c": 6.0}, "isotopically_pure_conductivity_W_per_m_K": 6.5, "conductivity_in_100_nm_grains_W_per_m_K": 4.1, "conductivity_by_axis_within_one_100_nm_grain_W_per_m_K": {"a": 4.3, "b": 4.3, "c": 3.6}, "frequency_below_which_heat_is_carried_in_100_nm_grains_cm-1": {"50%": 75, "90%": 230}, "percent_of_heat_by_the_lowest_three_branches_in_100_nm_grains": 55, "lattice_thermal_diffusivity_mm2_per_s": 2.4, "isochoric_heat_capacity_MJ_per_m3_K": 2.73, "heat_carriers": {"median_free_path_nm": 58, "median_speed_km_per_s": 3.0, "median_lifetime_ps": 13, "percent_of_heat_capacity_that_carries_half_the_heat": 0.52}, "frequency_below_which_heat_is_carried_cm-1": {"50%": 55, "90%": 159}, "percent_of_heat_by_frequency_cm-1": {"0 to 25": 5, "25 to 50": 30, "50 to 75": 33, "75 to 100": 10, "100 to 125": 7, "125 to 150": 5, "150 to 175": 3, "175 to 200": 1, "200 to 225": 0, "225 to 250": 2, "over 250": 5}, "percent_of_heat_by_branch": {"1": 21, "2": 19, "3": 30, "4": 4, "5": 3, "6": 3, "7 to 54": 21}, "modes_that_carry_the_most_heat": [{"branch": 3, "at": "q = (1/9, 0, 0)", "equivalent_wavevectors": 6, "frequency_cm-1": 55, "speed_km_per_s": 6.4, "lifetime_ps": 32, "percent_of_heat": 12.3}, {"branch": 3, "at": "q = (0, 0, 1/5)", "equivalent_wavevectors": 2, "frequency_cm-1": 39, "speed_km_per_s": 5.2, "lifetime_ps": 95, "percent_of_heat": 7.4}, {"branch": 1, "at": "q = (1/9, 0, 1/5)", "equivalent_wavevectors": 12, "frequency_cm-1": 33, "speed_km_per_s": 2.8, "lifetime_ps": 58, "percent_of_heat": 6.9}, {"branch": 3, "at": "q = (1/9, 0, 1/5)", "equivalent_wavevectors": 12, "frequency_cm-1": 66, "speed_km_per_s": 5.8, "lifetime_ps": 13, "percent_of_heat": 6.8}, {"branch": 2, "at": "q = (1/9, 0, 1/5)", "equivalent_wavevectors": 12, "frequency_cm-1": 36, "speed_km_per_s": 3.1, "lifetime_ps": 26, "percent_of_heat": 4.0}, {"branch": 2, "at": "q = (1/9, 0, 0)", "equivalent_wavevectors": 6, "frequency_cm-1": 29, "speed_km_per_s": 3.2, "lifetime_ps": 37, "percent_of_heat": 3.6}, {"branch": 1, "at": "q = (1/9, 0, 0)", "equivalent_wavevectors": 6, "frequency_cm-1": 25, "speed_km_per_s": 3.0, "lifetime_ps": 34, "percent_of_heat": 2.9}, {"branch": 1, "at": "q = (1/9, 0, 2/5)", "equivalent_wavevectors": 12, "frequency_cm-1": 48, "speed_km_per_s": 2.4, "lifetime_ps": 24, "percent_of_heat": 1.8}], "heat_capacity_weighted_anharmonic_linewidth_percent_of_frequency": 2.8, "cubic_forces_at_classical_thermal_displacements_percent_of_harmonic": 15, "four_phonon_percent_of_heat_carrying_phonons_scattering": 4, "tunnelling_percent_of_conductivity": 7}, "ground_state": {"method": "r²SCAN", "program": "dft", "energy_above_hull_meV_per_atom": 42, "magnetic_order": "none"}, "notes_on_the_results": {"notes": ["The conductivity would be 4% higher without four-phonon scattering, and 1% higher in the relaxation-time approximation.", "Our own correction for the longest sound waves, which phono3py's mesh samples poorly, gives 17% of the conductivity.", "The grains' walls are taken to scatter every phonon. The conductivity in grains includes 0.48 W/(m K) of tunnelling, which was calculated again with the walls' scattering added to the modes' widths. The values by axis within one grain include tunnelling.", "Tunnelling isn't calculated again for the mean values without four-phonon scattering and with one isotope of each element, but is held at 0.48 W/(m K).", "By the fitted force constants, the lowest optical mode at Γ is 80 cm⁻¹, moving the atoms mostly along c, with 64% of its kinetic energy on Ga and 28% on W; and the lowest mode of the waves that double the cell, at M, is 52 cm⁻¹, with 50% of its kinetic energy on W and 43% on In. A mode can be low because its atoms are heavy, so these shares needn't show which atom is held most loosely.", "A separate calculation of its harmonic spectrum, by frozen waves, found no imaginary mode at its own wavevectors."]}, "run_times": {"this_property": ["Drawing of randomly displaced supercells: 2 s on 4 vCPUs (AMD EPYC).", "r²SCAN single point, 66 runs: from 8 s (72 atoms, 6 k-points) to 19 s (90 atoms, 2×2×2 k-mesh) on 16 vCPUs, summing to 14 min.", "r²SCAN single point, 16 runs (54 atoms): from 22 s (6 k-points) to 31 s (2×2×2 k-mesh) on 4 vCPUs (AMD EPYC), summing to 7.2 min.", "r²SCAN DFPT permittivity and Born charges with their ground state (18 atoms, 48 k-points, further k-points of its own for the field's response): 19 s on 16 vCPUs (AMD EPYC).", "phono3py and FourPhonon, phonon Boltzmann transport with three-phonon scattering and randomly sampled four-phonon processes, after a fit of force constants to given forces (18 atoms, 405 three-phonon q-points): 4.0 min on 16 vCPUs (AMD EPYC).", "Together these used 5.3 vCPU-hours."]}}